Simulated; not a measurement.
{"material": "amorphous Zr₇₆Al₂₄ oxide", "family": "amorphous high-κ oxides", "design": {"base": "Zr", "second": "Al", "second_percent": 24, "third": null, "third_percent": 0, "fourth": null, "fourth_percent": 0, "nitrogen": 0}, "nominal_atomic_percent": {"Al": 8.33, "O": 65.28, "Zr": 26.39}, "method": "One cell of this glass, which learned potentials quenched from the melt and DFT then relaxed. One cell's values scatter about the glass's. Springs kept the hot anions from pairing. So fast a quench leaves more disorder than a real glass has, and the composition may really crystallise or unmix. VASP then calculated the cells in r²SCAN+rVV10 at one k-point, without spin. A cell counts as relaxed if no force is over 0.15 eV/Å. A learned potential proposes how the ions follow a strain or a field, and directions in which it slides are pinned. That can leave one cell's modulus a fifth too high. The moduli are Voigt's averages, an upper bound. Neighbours are counted within 1.32 times the cation's usual distance to its three nearest anions, and their means are over the cations. The mean bond length averages each kind of bond's median. The formation energy is from the elements' crystals and molecules, whose runs had their own cutoff and k-meshes, with no correction. The electrons' responses are plain r²SCAN's. The spectrum is of independent electrons on a finer mesh, with the empty bands raised by HSE06's shift. Tauc's line is fitted where α is 30,000 to 200,000 per cm, and no gap is given where it ends well below the cells' lowest transitions. The index is at 633 nm, from ε∞ in a finite field, with that spectrum's dispersion.", "check_against_measurements": {"summary": "Against measurements on dense films and bulk glasses of oxides and oxynitrides, this method's mean error, and its root-mean-square error in a change, were: density 1% low and 5% (45 cases); Young's modulus 18% low and 21% (29 cases); index 1% high and 3% (34 cases); dielectric constant κ 3% low and 37% (76 cases); Tauc gap 13% low and 23% (31 cases, and 1 with no value). Over amorphous materials of all sorts, they were 1% high and 2% for 50 bond lengths, and 1% high and 13% for 53 coordination numbers. No formation energy or thermal conductivity was compared.", "properties": {"density": {"bar": "met", "least_change_taken_as_resolved": "12%"}, "Young's modulus": {"bar": "missed, with an error in a change of 21% (23% among films), against a bar of 11% and 64% for predicting no change", "least_change_taken_as_resolved": "26%"}, "refractive index": {"bar": "missed, with an error in a change of 4.1% among films, against a bar of 3.5% and 19% for predicting no change", "least_change_taken_as_resolved": "7%"}, "dielectric constant κ": {"bar": "missed, with an error in a change of 37% (45% among films), against a bar of 15% and 90% for predicting no change", "least_change_taken_as_resolved": "57%"}, "Tauc gap": {"bar": "missed, with an error in a change of 23%, against a bar of 9% and 39% for predicting no change", "least_change_taken_as_resolved": "26%"}, "mean bond length": {"bar": "missed, with an error in a change of 2.7% among films, against a bar of 2% and 22% for predicting no change", "least_change_taken_as_resolved": "4%"}, "mean coordination number": {"bar": "missed, with an error in a change of 13% (15% among films), against a bar of 10% and 69% for predicting no change", "least_change_taken_as_resolved": "17%"}}}, "known_limit": "In the comparison with measurements, five of nine films with much La or Zr had a calculated κ of 1.6 to 1.8 times the measured one, though two of LaLuO₃ had a third too little. So a rise in κ that comes from adding either may not be real.", "atoms_in_the_cell": {"Al": 8, "O": 64, "Zr": 26}, "density_g_per_cm3": 4.817, "youngs_modulus_gpa": 111.774, "mean_coordination": 5.971, "mean_bond_length_angstrom": 2.073, "formation_energy_ev_per_atom": -3.547, "bulk_modulus_gpa": 82.665, "shear_modulus_gpa": 43.845, "failures": [], "structure_from_the_learned_potential": {"cubic_cell_side_angstrom": 10.772, "positions_angstrom": {"Al": [[8.699, 8.651, 9.618], [6.503, 6.891, 0.09], [1.22, 2.178, 6.996], [9.39, 5.538, 6.504], [5.239, 1.78, 0.251], [5.687, 3.336, 6.848], [2.31, 6.316, 2.884], [5.884, 6.059, 8.5]], "O": [[2.413, 0.423, 1.686], [8.757, 10.357, 9.389], [5.27, 0.838, 1.789], [3.9, 6.12, 3.942], [9.447, 1.759, 0.833], [1.202, 1.473, 10.515], [0.063, 6.08, 7.328], [5.861, 4.302, 8.387], [9.835, 7.642, 10.512], [9.216, 7.712, 2.485], [6.076, 7.726, 1.664], [3.065, 5.099, 9.685], [1.711, 4.928, 3.9], [8.247, 2.182, 8.913], [5.042, 6.973, 9.752], [8.486, 9.183, 4.859], [7.099, 2.914, 3.251], [0.687, 10.151, 8.98], [7.148, 8.542, 10.41], [6.091, 8.129, 4.76], [0.03, 10.254, 0.76], [0.566, 5.005, 9.768], [3.993, 9.149, 0.314], [1.288, 3.35, 1.299], [9.401, 1.189, 3.372], [6.111, 0.334, 10.166], [10.693, 2.203, 8.204], [8.83, 7.838, 8.014], [3.747, 1.466, 10.036], [4.205, 3.425, 3.454], [9.015, 4.728, 0.001], [5.551, 4.733, 5.558], [1.506, 3.793, 6.189], [7.241, 2.987, 6.1], [8.211, 6.353, 5.537], [9.479, 4.122, 5.469], [5.899, 7.009, 7.082], [2.402, 2.907, 8.364], [6.207, 5.154, 0.574], [1.553, 1.989, 3.565], [4.222, 3.197, 0.922], [0.81, 6.348, 1.763], [8.788, 4.596, 7.932], [1.93, 8.046, 3.196], [6.838, 2.559, 0.458], [0.568, 9.625, 5.879], [9.846, 4.049, 2.88], [4.075, 2.734, 6.306], [3.444, 6.05, 1.466], [8.599, 0.582, 6.678], [2.173, 0.693, 6.774], [5.691, 1.722, 7.845], [2.167, 7.363, 8.541], [6.653, 5.733, 3.215], [3.355, 5.724, 6.655], [3.645, 0.067, 4.188], [3.063, 8.544, 5.897], [0.348, 10.11, 3.311], [7.426, 6.134, 9.447], [6.478, 9.621, 7.354], [10.66, 1.839, 5.709], [3.283, 10.094, 8.64], [1.68, 8.388, 0.285], [7.313, 10.095, 2.326]], "Zr": [[4.532, 7.164, 5.583], [1.879, 5.267, 7.986], [5.034, 4.929, 2.179], [3.146, 7.107, 10.424], [5.836, 9.674, 0.813], [0.378, 1.124, 1.966], [2.085, 9.632, 4.404], [9.691, 6.066, 9.218], [2.243, 10.317, 10.565], [7.113, 0.376, 8.35], [10.643, 4.716, 1.2], [7.435, 8.13, 3.164], [7.383, 4.467, 4.549], [0.348, 3.476, 4.307], [1.781, 9.258, 7.591], [3.406, 4.281, 5.152], [0.171, 8.404, 1.743], [9.037, 2.585, 6.956], [9.776, 10.715, 5.03], [7.517, 8.222, 6.433], [3.716, 1.286, 7.951], [7.75, 1.476, 2.117], [2.549, 3.21, 10.466], [3.618, 1.513, 2.907], [7.407, 3.94, 9.873], [10.141, 1.0, 9.741]]}}, "structure_relaxed_by_dft": {"cubic_cell_side_angstrom": 10.758, "positions_angstrom": {"Al": [[8.689, 8.634, 9.605], [6.49, 6.885, 0.094], [1.213, 2.175, 6.994], [9.401, 5.548, 6.5], [5.209, 1.78, 0.26], [5.682, 3.349, 6.807], [2.302, 6.297, 2.867], [5.865, 6.052, 8.488]], "O": [[2.41, 0.382, 1.7], [8.757, 10.332, 9.336], [5.267, 0.829, 1.788], [3.889, 6.102, 3.919], [9.426, 1.78, 0.833], [1.203, 1.469, 10.518], [0.084, 6.061, 7.338], [5.858, 4.298, 8.358], [9.817, 7.63, 10.521], [9.223, 7.642, 2.501], [6.07, 7.726, 1.659], [3.085, 5.081, 9.662], [1.695, 4.907, 3.876], [8.227, 2.179, 8.901], [5.035, 6.954, 9.751], [8.481, 9.163, 4.855], [7.066, 2.95, 3.211], [0.707, 10.126, 8.971], [7.135, 8.539, 10.384], [6.091, 8.119, 4.755], [10.733, 10.247, 0.746], [0.589, 4.994, 9.791], [3.99, 9.127, 0.292], [1.218, 3.326, 1.348], [9.417, 1.25, 3.374], [6.076, 0.338, 10.142], [10.675, 2.184, 8.202], [8.829, 7.807, 8.01], [3.727, 1.493, 10.022], [4.206, 3.406, 3.463], [9.004, 4.701, 10.74], [5.543, 4.743, 5.52], [1.495, 3.779, 6.165], [7.239, 3.008, 6.065], [8.221, 6.354, 5.525], [9.489, 4.12, 5.492], [5.896, 6.997, 7.071], [2.373, 2.926, 8.357], [6.209, 5.142, 0.589], [1.575, 1.956, 3.583], [4.181, 3.185, 0.947], [0.829, 6.326, 1.73], [8.781, 4.607, 7.924], [1.913, 8.017, 3.191], [6.809, 2.549, 0.453], [0.573, 9.618, 5.86], [9.757, 4.139, 2.953], [4.056, 2.754, 6.305], [3.449, 6.024, 1.464], [8.558, 0.598, 6.638], [2.178, 0.705, 6.76], [5.693, 1.729, 7.8], [2.174, 7.36, 8.54], [6.673, 5.764, 3.218], [3.344, 5.726, 6.636], [3.687, 0.038, 4.183], [3.061, 8.534, 5.868], [0.326, 10.082, 3.297], [7.41, 6.125, 9.439], [6.465, 9.599, 7.346], [10.65, 1.833, 5.713], [3.305, 10.096, 8.62], [1.684, 8.397, 0.304], [7.348, 10.083, 2.301]], "Zr": [[4.534, 7.144, 5.566], [1.896, 5.241, 7.974], [5.043, 4.916, 2.203], [3.133, 7.095, 10.422], [5.825, 9.667, 0.817], [0.387, 1.107, 1.954], [2.088, 9.622, 4.371], [9.699, 6.049, 9.216], [2.254, 10.307, 10.53], [7.095, 0.372, 8.34], [10.568, 4.711, 1.246], [7.44, 8.087, 3.173], [7.433, 4.467, 4.523], [0.335, 3.446, 4.301], [1.805, 9.244, 7.565], [3.384, 4.278, 5.129], [0.16, 8.384, 1.731], [9.02, 2.588, 6.96], [9.764, 10.705, 5.015], [7.513, 8.208, 6.43], [3.72, 1.307, 7.939], [7.735, 1.479, 2.105], [2.508, 3.233, 10.479], [3.614, 1.496, 2.921], [7.382, 3.936, 9.857], [10.124, 0.991, 9.749]]}}, "run_times": ["melt and quench on the learned potential PET-MAD-S 1.6 (with VASP's single points, to correct its pressure), 6 runs (98 atoms): 3,618 to 10,490 s each on 4 vCPUs (AMD EPYC, Intel Xeon).", "r²SCAN+rVV10 relaxation in VASP, 6 runs (98 atoms): 226 to 1,088 s each on 16 vCPUs (AMD EPYC, Intel Xeon).", "r²SCAN response to a field in VASP, 4 runs (98 atoms): 943 to 1,589 s each on 16 vCPUs (AMD EPYC, Intel Xeon).", "r²SCAN+rVV10 force constants in VASP, 4 runs (98 atoms): 369 to 533 s each on 16 vCPUs (Intel Xeon).", "r²SCAN+rVV10 elastic constants in VASP, 6 runs (98 atoms): 592 to 1,111 s each on 16 vCPUs (AMD EPYC, Intel Xeon).", "HSE06 levels in VASP, 4 runs (98 atoms): 139 to 273 s each on 16 vCPUs (AMD EPYC, Intel Xeon).", "r²SCAN optical spectrum in VASP, 4 runs (98 atoms): 557 to 1,807 s each on 16 vCPUs (AMD EPYC, Intel Xeon)."]}